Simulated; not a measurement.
{"formula": "Ba2Mg4Sn3Bi", "space_group": "P-4m2", "property": "Bader charges", "method": {"name": "r²SCAN, with Bader's analysis of the density", "program": "our DFT code", "known_error": "In our tests on over 100 crystals, our DFT code's and VASP's mean charges of an element differed by 0.01 e in the median, and by about 0.3 e at most, in perchlorates, where our DFT code's match a calculation with all the electrons."}, "notes": ["Sites are numbered by element in the order of the structure's list, and are given only where an element's atoms differ by 0.05 e or more.", "A Bader charge is not an oxidation state: in a salt it's usually smaller, and in an alloy it also counts how the atoms share the space.", "Our own script averages the atoms' charges, and gives any maximum of the density on a bond between two like atoms of a non-metal or metalloid to those atoms.", "Electrons between the atoms, as in an electride, count as an atom's unless the density has a maximum there.", "The values leave out spin–orbit coupling."], "structure": {"cell": {"a": 5.005, "c": 11.958}, "sites": [["Ba", "2g", 0, 0.5, 0.25], ["Mg", "1a", 0, 0, 0], ["Mg", "1b", 0.5, 0.5, 0], ["Mg", "2g", 0, 0.5, 0.6331], ["Sn", "1c", 0.5, 0.5, 0.5], ["Sn", "2g", 0, 0.5, 0.8669], ["Bi", "1d", 0, 0, 0.5]], "relaxed_in": "r²SCAN", "starting_structure": "a calculated one from the Alexandria database"}, "values": {"mean_charges_e": {"Ba": 1.26, "Mg": 1.44, "Sn": -2.28, "Bi": -1.43}, "charges_of_unlike_sites_e": {"Sn1": -1.49, "Sn2": -2.68}, "mean_basin_volumes_Å3": {"Ba": 30.6, "Mg": 8.6, "Sn": 53.1, "Bi": 44.7}}, "ground_state": {"method": "r²SCAN", "program": "our DFT code", "energy_above_hull_meV_per_atom": 48, "magnetic_order": "none"}, "run_times": {"this_property": ["Our DFT code, r²SCAN single point with Bader charges (10 atoms, 294 k-points): 35 s on 4 vCPUs (AMD EPYC)."]}}